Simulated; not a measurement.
{"formula": "LaMg2Pd4Zn", "space_group": "R-3m", "property": "relaxed structure and formation energy", "method": {"name": "r²SCAN", "program": "dft", "known_error": "On alloys and other crystals with few anions or none in our tests, it missed measured formation enthalpies by 0.05 eV per atom and volumes by 1.5% on average. Its competing phases and elements may have used any of our builds. Put on one zero, their energies agreed within 0.13 meV per atom in nine of ten, but about one magnetic run in fifty ended in another state."}, "notes": ["A learned potential took the relaxation's first steps, and DFT finished it. No distortion of lower symmetry was looked for, except any that an order of spins or orbitals brings, so the crystal may be unstable against one.", "The hull is built from a list of measured and predicted phases of these elements, in the same method. Most of those were relaxed by a learned potential and then loosely by DFT, which in a few left the potential's cell as it was.", "In our tests the cohesive energies of 22 transition metals missed by 0.4 eV per atom on average, and a compound carries its elements' errors in proportion.", "The states at the Fermi level are averaged over about 0.1 eV.", "A label such as Pd1 counts that element's sites, in the structure's order.", "Our list of phases has no other structure of this formula, so none was compared."], "values": {"formation_energy_eV_per_atom": -0.658, "energy_above_hull_meV_per_atom": 92, "cohesive_energy_eV_per_atom": 3.81, "band_gap_eV": 0.0, "states_at_fermi_level_per_eV_per_atom": 0.53, "unenhanced_sommerfeld_coefficient_mJ_per_K2_per_mol_of_atoms": 1.25, "density_g_per_cm3": 7.68, "volume_Å3_per_atom": 18.33, "magnetic_order": "none", "dimensions_of_bonding": 3, "is_polar": false, "nearest_neighbours_Å": {"Pd–Zn": 2.57, "Mg–Pd": 2.65, "La–Pd": 3.13}, "neighbours": {"La": "8 Pd (6 at 3.13 and 2 at 3.49 Å)", "Mg": "7 Pd (3 at 2.65, 3 at 2.67 and 1 at 2.69 Å) and 3 Zn at 3.09 Å", "Pd1": "4 Mg (3 at 2.67 and 1 at 2.69 Å), 3 Zn at 2.69 Å, 6 Pd (3 at 3.02 and 3 at 3.12 Å) and 1 La at 3.49 Å", "Pd2": "1 Zn at 2.57 Å, 3 Mg at 2.65 Å, 3 Pd at 3.02 Å and 3 La at 3.13 Å", "Zn": "8 Pd (2 at 2.57 and 6 at 2.69 Å) and 6 Mg at 3.09 Å"}, "shortest_distances_of_other_pairs_Å": {"La–Mg": 3.65}, "lowest_mixture_of_other_formulas": [{"formula": "MgPd", "space_group": "Pm-3m", "share_of_atoms": 0.5, "formation_energy_eV_per_atom": -0.717, "structure_is_from": "the Materials Project"}, {"formula": "La6Pd13Zn4", "space_group": "Im-3m", "share_of_atoms": 0.348, "formation_energy_eV_per_atom": -0.825, "structure_is_from": "the Materials Project"}, {"formula": "La3Pd4Zn4", "space_group": "Immm", "share_of_atoms": 0.083, "formation_energy_eV_per_atom": -0.721, "structure_is_from": "the Materials Project"}, {"formula": "LaPd2Zn3", "space_group": "P6/mmm", "share_of_atoms": 0.068, "formation_energy_eV_per_atom": -0.64, "structure_is_by_analogy": true}], "energy_above_that_mixture_meV_per_atom": 92}, "structure": {"cell": {"a": 4.384, "c": 26.432}, "sites": [["La", "3a", 0, 0, 0], ["Mg", "6c", 0, 0, 0.2339], ["Pd", "6c", 0, 0, 0.1321], ["Pd", "6c", 0, 0, 0.4028], ["Zn", "3b", 0, 0, 0.5]], "relaxed_in": "r²SCAN", "before_relaxation": {"source": "a calculated one from the Alexandria database", "space_group": "R-3m", "cell": {"a": 4.484, "c": 25.557}, "sites": [["La", "3a", 0, 0, 0], ["Mg", "6c", 0, 0, 0.2351], ["Pd", "6c", 0, 0, 0.1292], ["Pd", "6c", 0, 0, 0.3995], ["Zn", "3b", 0, 0, 0.5]]}}, "notes_on_the_results": {"notes": ["The formation energy is relative to double hcp La, hcp Mg, fcc Pd (ferromagnetic in r²SCAN, unlike the real metal; the moments lower that metal by about 10 meV per Pd atom) and hcp Zn.", "No lower state came from starting with parallel or opposed spins."]}, "run_times": {"relaxation_and_ground_state": ["The learned potential PET-MAD, first guess at the structure, which DFT may not use (8 atoms): 11 s on 4 vCPUs (AMD EPYC).", "r²SCAN single point, 7 runs: from 10 s (8 atoms, 64 k-points, spin-polarised) to 50 s (16 atoms, 128 k-points, spin-polarised, light settings) on 4 vCPUs (Intel Xeon), summing to 2.6 min.", "r²SCAN single point, 2 runs (16 atoms, 128 k-points, spin-polarised, light settings): 18 to 34 s each on 16 vCPUs (Intel Xeon).", "r²SCAN relaxation (8 atoms, 338 k-points, 6 steps): 8 s on 16 vCPUs (AMD EPYC).", "r²SCAN single point with band energies (8 atoms, 392 k-points, bands at 156 k-points): 17 s on 16 vCPUs (Intel Xeon).", "Together these used 32 vCPU-minutes."]}}